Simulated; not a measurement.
{"formula": "BaAg2SiTe2Se2", "space_group": "C2", "property": "dielectric response", "method": {"name": "r²SCAN perturbation theory for the field, and r²SCAN+rVV10 finite displacements for the vibrations, at 0 K", "program": "dft", "known_error": "In our tests against measurements, in r²SCAN, electronic permittivities over 5, in transition metals' compounds, were typically 16% too high (12 crystals), and static ones under 20 in those compounds were 13% off (10, mostly measured at room temperature)."}, "notes": ["In our tests on crystals that have gaps under 1.5 eV and no Pb or Bi, the electronic permittivity was up to 40% off.", "The indices and the reflectance, at normal incidence, hold well below the gap and above the vibrations, and the polarisability is by Clausius and Mossotti's relation. A single permittivity is a mean over directions, and the single index and the reflectance follow from the mean electronic permittivity. The principal indices are listed lowest first, and the birefringence is their spread.", "Tensors have x along a and y in the plane of a and b, and a Born tensor is that of the atom at its site's listed position, with a row for each direction of the field. An element's sites are numbered in the structure's order.", "The listed frequencies are harmonic, at Γ and transverse, with each degenerate set given once. Stability away from Γ wasn't calculated.", "The static permittivity is for a cell that keeps its shape, so it leaves out any part from a piezoelectric strain.", "The values leave out spin–orbit coupling.", "The remaining notes are on the crystal's structure and ground state.", "r²SCAN+rVV10 puts Cu's and Ag's filled d levels too high, so such a compound's gap is typically 0.6 to 1.1 eV too narrow, and can close."], "caution": "Some of these results are doubtful; see the notes after them.", "structure": {"cell": {"a": 10.027, "b": 8.425, "c": 7.299, "beta": 132.49}, "sites": [["Ag", "2a", 0, 0, 0], ["Ag", "2a", 0, 0.3561, 0], ["Ba", "2b", 0, 0.6536, 0.5], ["Si", "2b", 0, 0.1374, 0.5], ["Te", "4c", 0.2028, 0.3061, 0.8869], ["Se", "4c", 0.1829, -0.0114, 0.4885]], "relaxed_in": "r²SCAN+rVV10", "starting_structure": "a calculated one from the Open Quantum Materials Database"}, "values": {"static_permittivity": 17.1, "electronic_permittivity": 7.59, "ionic_permittivity": 9.5, "refractive_index": 2.76, "principal_refractive_indices": [2.631, 2.729, 2.9], "birefringence": 0.269, "reflectance_below_the_gap": 0.219, "electronic_polarisability_Å3_per_formula_unit": 37.3, "static_permittivity_tensor": [[15.1, 0, 5.3], [0, 11.6, 0], [5.3, 0, 24.6]], "electronic_permittivity_tensor": [[7.72, 0, -0.43], [0, 6.92, 0], [-0.43, 0, 8.14]], "born_charges_e": [{"site": "Ag1", "mean": 1.4, "tensor": [[1.6, 0, -0.25], [0, 1.15, 0], [-0.14, 0, 1.46]]}, {"site": "Ag2", "mean": 0.93, "tensor": [[1.02, 0, 0.21], [0, 0.32, 0], [0.02, 0, 1.46]]}, {"site": "Ba", "mean": 2.76, "tensor": [[2.63, 0, 0.25], [0, 2.96, 0], [0.2, 0, 2.7]]}, {"site": "Si", "mean": 2.54, "tensor": [[2.41, 0, -0.31], [0, 2.62, 0], [-0.39, 0, 2.59]]}, {"site": "Te", "mean": -1.66, "tensor": [[-1.23, -0.11, 0.17], [-0.16, -1.52, -0.06], [-0.02, 0.03, -2.24]]}, {"site": "Se", "mean": -2.16, "tensor": [[-2.6, 0.36, -0.12], [0.38, -2.0, 0.28], [0.17, 0.12, -1.86]]}], "infrared_active_frequencies_cm-1": [18, 32, 40, 45, 59, 61, 84, 89, 99, 104, 107, 111, 124, 127, 141, 154, 180, 190, 348, 377, 415], "permittivity_that_each_adds": [4.5, 0.21, 0.45, 0.14, 0.03, 1.4, 0.22, 0.62, 0.04, 0.52, 0.33, 0.0, 0.0, 0.01, 0.21, 0.26, 0.05, 0.0, 0.19, 0.16, 0.14], "other_optical_frequencies_cm-1": [], "highest_polar_longitudinal_frequency_cm-1": 426}, "ground_state": {"method": "r²SCAN+rVV10", "program": "dft", "energy_above_hull_meV_per_atom": 39, "magnetic_order": "none"}, "notes_on_the_results": {"notes": ["The least direct gap is only 0.49 eV in r²SCAN+rVV10, whose gaps are usually too narrow, so the electronic permittivity and the figures that grow with it may be too large. In our tests r²SCAN's ε∞ was 7% above measurement in GaAs, but 29% in Cu₂O, whose band edge has d states.", "Of the 9.50 that the ions add to the mean permittivity, 4.50 comes from the vibration at 18 cm⁻¹ (kinetic energy 79% Ag and 13% Te) and 1.40 from that at 61 cm⁻¹ (60% Ag, 15% Se, 13% Te and 10% Ba). The polar vibrations' mean frequency, weighted by what each adds and taken over inverse squares, is 25 cm⁻¹.", "The lowest optical vibration's kinetic energy is 79% Ag and 13% Te, and the highest one's 81% Si and 19% Se.", "The lowest frequency is too near zero to tell whether the crystal would distort, since for such a vibration a real one under 20 cm⁻¹ can't be told from an imaginary one."]}, "run_times": {"this_property": ["r²SCAN+rVV10 finite-difference Γ-point phonons with their ground state, 2 runs (8 atoms): 2.5 min (180 k-points) and 15 min (648 k-points) on 16 vCPUs.", "r²SCAN DFPT permittivity and Born charges with their ground state (8 atoms, 180 k-points, further k-points of its own for the field's response): 3.7 min on 16 vCPUs (Intel Xeon).", "Together these used 5.7 vCPU-hours."]}}